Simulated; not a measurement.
{"formula": "KTl2BiBr6", "space_group": "R3", "property": "spin–orbit splittings at the band edges", "method": {"name": "r²SCAN with spin–orbit coupling", "program": "dft", "known_error": "In our tests on 11 semiconductors with no atom heavier than tellurium, r²SCAN's split-off energies were typically 5% under the measured ones (in Carrier and Wei, arXiv:cond-mat/0403409), while its gaps are usually too narrow, and its spin splittings have had only one test against measurement (Sakano et al., arXiv:1205.3005)."}, "notes": ["The bands, and so the gap, were made self-consistent with spin–orbit coupling, with no atom moved.", "Coordinates of k are in the reciprocal axes of the conventional cell.", "The remaining notes are on the crystal's structure and ground state.", "Without spin–orbit coupling, the gap in r²SCAN+rVV10 of a compound of Pb, Bi or Po can be far wider than the real one, as it is in PbTe and Bi₂Te₃.", "With spin–orbit coupling a gap in r²SCAN+rVV10 is usually too narrow, so it needn't be nearer the real one than the gap without."], "caution": "The crystal's structure or ground state is in some doubt; see the notes after the results.", "values": {"r²SCAN_gap_without_the_coupling_eV": 3.5, "r²SCAN_gap_with_the_coupling_eV": 2.61, "valence_top_at": "near k = (0, 0, 0.13)", "conduction_bottom_at": "near k = (0.21, −0.08, 0.17)", "valence_spin_splitting_meV": 10, "valence_spin_splitting_coefficient_α_eV_Å": 0.12, "conduction_spin_splitting_meV": 100, "conduction_spin_splitting_coefficient_α_eV_Å": 0.37}, "structure": {"cell": {"a": 8.225, "c": 19.026}, "sites": [["K", "3a", 0, 0, 0], ["Tl", "3a", 0, 0, 0.2212], ["Tl", "3a", 0, 0, 0.7373], ["Bi", "3a", 0, 0, 0.5134], ["Br", "9b", 0.0184, 0.738, 0.6071], ["Br", "9b", 0.0681, 0.3426, 0.1021]], "relaxed_in": "r²SCAN+rVV10", "starting_structure": "a calculated one from the Alexandria database"}, "ground_state": {"method": "r²SCAN+rVV10", "program": "dft", "energy_above_hull_meV_per_atom": 53, "magnetic_order": "none"}, "notes_on_the_results": {"notes": ["Without the coupling, the conduction edge at the zone-boundary point k = (0, 0, 1.5) has three levels within 665 meV. With it, the second pair of levels there lies 1.24 eV higher than the first, and the third 1.50 eV higher. The closest fit to one threefold level has a split-off energy of 1.23 eV. That doesn't count as a value, since levels so far apart may be unrelated, and fit by chance.", "Without the coupling, the valence edge isn't a threefold level that lies clear of the other bands, so it gets no split-off energy.", "Spins at the valence edge: the band's two branches lie 10 meV apart. The edge lies 0.041 Å⁻¹ from Γ, where time reversal makes them meet, and 2.5 meV higher than the band there. Near Γ they part by 2αk, with a linear coefficient α of 0.12 eV Å in every direction. The spins mix Rashba's pattern with a radial one. Their component along any one axis makes up at most 41% of their squared length, with each direction of k weighted by its splitting squared. But the spin–orbit field that splits the branches keeps less to one axis than the spins do, since they follow it more fully along some axes than along others. The field's share, which is the largest α² over the sum of α² along α's three principal axes, is 34%, and counts as the overall share. Rashba's pattern makes up 58% of the spins' squared length, with the same weights.", "Spins at the conduction edge: the band's two branches lie 104 meV apart. The edge lies 0.169 Å⁻¹ from Γ, where time reversal makes them meet, and 40 meV lower than the band there. Near Γ they part by 2αk, with a linear coefficient α of 0.37 eV Å across [0 0 1] and 0.27 along it. The spins point towards the point or away from it, in a radial pattern, one way where k lies along [0 0 1] and the other way where it lies across that. Their component along any one axis makes up at most 41% of their squared length, with each direction of k weighted by its splitting squared. Rashba's pattern makes up 15% of the spins' squared length, with the same weights.", "The remaining notes are on the crystal's structure and ground state.", "The crystal's relaxation moved far from the starting structure."]}, "run_times": {"this_property": ["r²SCAN single point, 2 runs (10 atoms): 16 s (3×3×3 k-mesh) and 41 s (5×5×5 k-mesh) on 4 vCPUs (Intel Xeon).", "r²SCAN single point with band energies, 2 runs (10 atoms, 3×3×3 k-mesh): 13 s (bands at 6 k-points) and 27 s (bands at 47 k-points) on 4 vCPUs (Intel Xeon).", "r²SCAN+SOC single point with band energies (10 atoms, 3×3×3 k-mesh, with a search for the band edges over many further k-points): 44 s on 16 vCPUs (Intel Xeon).", "Together these used 18 vCPU-minutes."]}}